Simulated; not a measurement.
{"formula": "YAg3Ga", "space_group": "Pmmn", "property": "relaxed structure and formation energy", "method": {"name": "r²SCAN", "program": "dft", "known_error": "On alloys and other crystals with few anions or none in our tests, it missed measured formation enthalpies by 0.05 eV per atom and volumes by 1.5% on average. Its competing phases and elements may have used any of our builds. Put on one zero, their energies agreed within 0.13 meV per atom in nine of ten, but about one magnetic run in fifty ended in another state."}, "notes": ["A learned potential took the relaxation's first steps, and DFT finished it. No distortion of lower symmetry was looked for, except any that an order of spins or orbitals brings, so the crystal may be unstable against one.", "The hull is built from a list of measured and predicted phases of these elements, in the same method. Most of those were relaxed by a learned potential and then loosely by DFT, which in a few left the potential's cell as it was.", "In our tests the cohesive energies of 22 transition metals missed by 0.4 eV per atom on average, and a compound carries its elements' errors in proportion.", "The states at the Fermi level are averaged over about 0.1 eV.", "A label such as Ag1 counts that element's sites, in the structure's order.", "The formation energy is relative to hcp Y (ferromagnetic in r²SCAN, unlike the real metal; the moments lower that metal by about 40 meV per Y atom), fcc Ag and α-Ga.", "Our list of phases has no other structure of this formula, so none was compared."], "values": {"formation_energy_eV_per_atom": -0.245, "energy_above_hull_meV_per_atom": 99, "cohesive_energy_eV_per_atom": 3.36, "band_gap_eV": 0.0, "states_at_fermi_level_per_eV_per_atom": 0.37, "unenhanced_sommerfeld_coefficient_mJ_per_K2_per_mol_of_atoms": 0.88, "density_g_per_cm3": 8.17, "volume_Å3_per_atom": 19.6, "magnetic_order": "none", "dimensions_of_bonding": 3, "is_polar": false, "nearest_neighbours_Å": {"Ag–Ga": 2.48, "Y–Ag": 3.04}, "neighbours": {"Y": "12 Ag at 3.04 to 3.52 Å and 4 Ga (2 at 3.09 and 2 at 3.48 Å)", "Ag1": "1 Ga at 2.48 Å, 6 Ag (2 at 2.79 and 4 at 3.06 Å) and 4 Y (2 at 3.04 and 2 at 3.46 Å)", "Ag2": "3 Ga (1 at 2.64 and 2 at 2.95 Å), 4 Ag (1 at 2.66, 1 at 2.79 and 2 at 3.06 Å) and 4 Y (2 at 3.06, 1 at 3.35 and 1 at 3.52 Å)", "Ga": "7 Ag (1 at 2.48, 2 at 2.64 and 4 at 2.95 Å) and 4 Y (2 at 3.09 and 2 at 3.48 Å)"}, "lowest_mixture_of_other_formulas": [{"formula": "YAgGa", "space_group": "Imm2", "share_of_atoms": 0.6, "formation_energy_eV_per_atom": -0.573, "structure_is_by_analogy": true}, {"formula": "Ag", "share_of_atoms": 0.4}], "energy_above_that_mixture_meV_per_atom": 99}, "structure": {"origin_choice": 2, "cell": {"a": 4.772, "b": 6.481, "c": 6.336}, "sites": [["Y", "2a", 0.25, 0.25, 0.2458], ["Ag", "2b", 0.25, 0.75, 0.0525], ["Ag", "4e", 0.25, 0.0445, 0.7313], ["Ga", "2b", 0.25, 0.75, 0.4439]], "relaxed_in": "r²SCAN", "before_relaxation": {"source": "a calculated one from the Alexandria database", "space_group": "Pmmn", "origin_choice": 2, "cell": {"a": 4.793, "b": 6.567, "c": 6.399}, "sites": [["Y", "2a", 0.25, 0.25, 0.2458], ["Ag", "2b", 0.25, 0.75, 0.0525], ["Ag", "4e", 0.25, 0.0443, 0.731], ["Ga", "2b", 0.25, 0.75, 0.4448]]}}, "notes_on_the_results": {"notes": ["No lower state came from starting with parallel or opposed spins."]}, "run_times": {"relaxation_and_ground_state": ["The learned potential PET-MAD, first guess at the structure, which DFT may not use (10 atoms): 13 s on 4 vCPUs (AMD EPYC).", "r²SCAN single point, 8 runs (10 atoms): from 12 s (160 k-points, light settings) to 44 s (480 k-points) on 4 vCPUs (Intel Xeon), summing to 3.7 min.", "r²SCAN single point, 4 runs (20 atoms, spin-polarised, light settings): from 11 s to 23 s (both of those: 80 k-points) on 16 vCPUs, summing to 61 s.", "r²SCAN relaxation, 2 runs (10 atoms): 10 s (480 k-points, 4 steps) and 16 s (200 k-points, 5 steps) on 16 vCPUs.", "r²SCAN single point with band energies (10 atoms, 240 k-points, bands at 212 k-points): 7 s on 16 vCPUs (AMD EPYC).", "Together these used 41 vCPU-minutes."]}}